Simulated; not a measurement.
{"formula": "AmClF2", "space_group": "Cmcm", "property": "band gap", "method": {"name": "HSE06, without phonons or spin–orbit coupling", "program": "our DFT code", "known_error": "We have no test on such magnets, and in our tests on four magnetic dioxides of actinides HSE06 missed the measured gap by 0.3 eV on average."}, "notes": ["The least direct gap is taken within one spin.", "With americium this gap may depend on the code: in our one test, of its diiodide, VASP's was 0.4 eV narrower than our DFT code's.", "HSE06 with spin–orbit coupling isn't set up here for magnets.", "Spin–orbit coupling, which is left out, splits a partly filled f shell, and may change this gap markedly.", "Coordinates of k are in the reciprocal axes of the conventional cell.", "The remaining notes are on the crystal's structure and ground state.", "Nearly all the compounds of Am from which the hull is built are copies of like elements' compounds, so a missing competing phase is likelier than usual.", "A partly filled 5f shell has several states in r²SCAN, and a calculation can end in one that is up to 0.1 eV per atom above the lowest, with another gap and another ranking of the magnetic orders. In our tests against measurement, r²SCAN bound trivalent americium too weakly, by about 0.8 eV for each Am atom, and tetravalent by 0.4. So it can make americium divalent where it really isn't.", "The ground state's moments on americium are the spins alone, without the orbital moments that spin–orbit coupling brings. In trivalent americium, the usual kind, the orbital moment cancels the spin, so americium may really have no moment.", "r²SCAN puts the filled 5f levels of americium too high and the empty ones too low, so the real gap may be much wider than r²SCAN's, as it was by 1.5 to 2 eV in our tests of three dioxides.", "The ground state's two gaps alone don't show whether spin–orbit coupling has inverted the bands.", "r²SCAN can choose the wrong magnetic order, or give one to a crystal that really has none."], "caution": "The crystal's structure or ground state is in some doubt; see the notes after the results.", "values": {"band_gap_eV": 3.17, "gap_type": "indirect", "valence_top_at": "zone-boundary point k = (0, 1, 0)", "conduction_bottom_at": "zone-boundary point k = (0.5, 0.5, 0)", "least_direct_gap_eV": 3.22, "least_direct_gap_at": "zone-boundary point k = (0, 1, 0)", "band_gap_with_spin_orbit_eV": null}, "structure": {"cell": {"a": 3.909, "b": 10.109, "c": 7.094}, "sites": [["Am", "4c", 0, 0.2274, 0.25], ["Cl", "4c", 0, 0.9487, 0.25], ["F", "8f", 0, 0.3186, 0.5678]], "relaxed_in": "r²SCAN", "starting_structure": "a guess, made by putting other elements into another crystal's structure, with its cell estimated from like compounds, by learned potentials and a fit to DFT's volumes"}, "ground_state": {"method": "r²SCAN", "program": "our DFT code", "energy_above_hull_meV_per_atom": 0, "band_gap_eV": 0.51, "band_gap_with_spin_orbit_eV": 0.25, "magnetic_order": "ferromagnetic", "kind_of_order_is_decided_in_this_method": false}, "notes_on_the_results": {"notes": ["Both edges belong to the majority spin.", "The remaining notes are on the crystal's structure and ground state.", "The magnetic order is undecided, since the lowest states are too close to rank with confidence."]}, "run_times": {"this_property": ["Our DFT code, HSE06 single point with band energies, 2 runs (8 atoms, 48 k-points, bands at 2 k-points, spin-polarised): 2.4 to 4.5 min each on 16 vCPUs (Intel Xeon).", "Our DFT code, PBEsol+U single point, 2 runs (8 atoms, 24 k-points, spin-polarised): 12 to 15 s each on 4 vCPUs (Intel Xeon).", "Our DFT code, PBEsol+U search for the lowest filling of the orbitals (8 atoms, 24 k-points, spin-polarised, light settings): 79 s on 4 vCPUs (Intel Xeon).", "Together these used 2.0 vCPU-hours."]}}